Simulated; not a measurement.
{"formula": "Sc2Pt3Cu4", "space_group": "C2/m", "property": "optical response and colour of a metal", "method": {"name": "r²SCAN", "program": "dft", "known_error": "In our tests on 21 metals, its reflectance near 633 nm missed the measured one by 4 percentage points in the median, but by 19 to 28 in copper, TiN and AuAl₂, and in an earlier test by 38 in VN."}, "notes": ["The spectrum is that of independent particles, without local fields or spin–orbit coupling. The free electrons' damping isn't calculated, but taken as 0.1 eV. The transitions between bands are smeared by 0.1 eV, and their lifetimes, which would smooth peaks and dips, are left out.", "A reflectance is a flat surface's at normal incidence, and the colour is that of its mirror reflection in daylight. They and ε are means over polarisations. The film is free-standing and has that mean ε, and the sunlight is AM1.5G. The sphere is far smaller than the wavelength, and a value for a range is a mean over photon energy. The dip is the lowest clear local minimum from 390 to 750 nm, and its place is only rough.", "r²SCAN puts the filled d bands of Cu too high, so any transitions from them begin too low, in a true metal by some tenths of an eV.", "The lowest plasmon is taken as the first energy at which ε₁ rises through zero with an ε₂ under 2, or under 5 if that zero is sharp. The strongest peak of energy loss can lie far higher. Over 8 eV ε₁ often grazes zero, so the plasmon can be many eV wide, and another zero could have counted. Its energy hasn't been tested against measurement."], "values": {"unscreened_plasma_energy_of_free_electrons_eV": 4.01, "least_unscreened_plasma_energy_over_polarisations_eV": 3.37, "polarisation_of_plasmon_and_onset": "in the direction in which the crystal conducts best", "lowest_plasmon_eV": 11.53, "interband_onset_eV": null, "reflectance_percent": {"450 nm": 52, "550 nm": 46, "633 nm": 46, "650 nm": 46}, "permittivity_at_633_nm": {"ε1": 5.1, "ε2": 17}, "dip_in_reflectance": {"wavelength_nm": 560, "reflectance_percent": 46}, "interband_ε2": {"0.5 eV": 51, "0.75 eV": 44, "1 eV": 34, "1.25 eV": 22, "1.5 eV": 18, "2 eV": 17, "3 eV": 18, "5 eV": 9.3}, "colour_CIELAB": {"L*": 74, "a*": 0, "b*": -5, "C*": 5}, "sunlight_absorbed_by_an_opaque_piece_percent": 44, "daylight_through_a_10_nm_film_percent": 25, "width_of_hyperbolic_range_eV": 0.0, "absorption_of_a_small_sphere_in_water_um2_per_um3": {"400 to 700 nm": 12, "700 to 1350 nm": 6.5}, "mean_interband_ε2_from_800_to_2500_nm": 33}, "structure": {"cell": {"a": 8.798, "b": 3.855, "c": 8.215, "beta": 109.85}, "sites": [["Sc", "4i", 0.3329, 0, 0.7741], ["Pt", "2a", 0, 0, 0], ["Pt", "4i", 0.3372, 0, 0.4358], ["Cu", "4i", 0.0025, 0, 0.6655], ["Cu", "4i", 0.3322, 0, 0.1051]], "relaxed_in": "r²SCAN", "starting_structure": "a calculated one from the Alexandria database"}, "ground_state": {"method": "r²SCAN", "program": "dft", "energy_above_hull_meV_per_atom": 95, "magnetic_order": "none"}, "notes_on_the_results": {"notes": ["The free electrons' plasma energy is 4.01 eV (4.3 along a, 4.3 along b and 3.4 perpendicular to the ab plane). The plasmon is given for light polarised in the direction in which the crystal conducts best. That polarisation's ε₁ first rises through zero at 1.75 eV, but with an ε₂ of 13 that is too damped to count as a plasmon. The lowest zero that is sharp, or has little loss, is the plasmon at 11.53 eV.", "Up to 8 eV, the mean ε₂ of the transitions between bands has a local peak of 20 at 2.6 eV. For light polarised in the direction in which the crystal conducts best, the ε₂ of the transitions between bands is already over 1 at 0.3 eV, the lowest energy that is looked at, so no onset is given. A clear window, in which it stays under 1 just above the plasmon, is looked for only where the plasmon lies under 5 eV.", "At 633 nm, depending on the polarisation, the reflectance runs from 40 to 49%, a contrast of 9 points.", "The absorption of a small sphere of it in water has no strong, clear peak between 0.5 and 5 eV, but rises to 59 μm² per μm³ by 5 eV. The sphere's plasmon needs ε₁ near −3.5 and a small ε₂.", "From 2.85 eV to 3.38 eV, ε₁ is negative for one polarisation and positive for another, and that is the widest of several such stretches. But to count as hyperbolic it has to be larger in size than ε₂ in both, and no such range is 0.05 eV wide. Within that stretch it comes nearest at 3.08 eV, where ε is −3.4 + 18i perpendicular to the bc plane and 1.8 + 17i along c."]}, "run_times": {"this_property": ["r²SCAN single point with independent-particle optics (9 atoms, 480 k-points, 240-point k-mesh for the optics, 144 bands, k·p interpolation between the k-points): 4.0 min on 4 vCPUs (Intel Xeon)."]}}